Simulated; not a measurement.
{"material": "amorphous SiO₂/largely crystalline HfO₂ with an oxide layer of 75% Ac and 25% Ce", "family": "dipole layers between amorphous silica and largely crystalline hafnia", "design": {"dopant": "Ac", "codopant": "Ce", "share": 25}, "added_cations_1e14_per_cm2": {"Ac": 5.44, "Ce": 1.81}, "method": "Learned potentials made this structure. NEP89 quenched the two films, and PET-MAD relaxed them, and then, with every mass set to 25 u, melted the middle of the stack at 5000 K, held it at 3200 K for 4.5 ps, cooled it to 1400 K in 9 ps and then to 100 K, and relaxed it. r²SCAN in our DFT code at 500 eV (PAW, Γ point, dipole correction) then relaxed it for up to 12 steps, towards 0.12 eV/Å. Atoms tagged 0 stayed where the potentials put them, and those tagged 2 moved as one body. The undoped stacks' and crystalline oxides' values were calculated beforehand in our DFT code, with the same PAW files. A threshold shift is the vacuum step of a blank, which is the same stack with a layer of HfO₂, less this stack's.", "check_against_measurements": {"summary": "This method missed its check against measured shifts twice. At first, against the stack with no layer, only three of La, Al, Y, Mg and Sc had the right sign, where four were asked. The blank was brought in after that, and Ti, Ta, Sr and three lanthanides were tried, the last with Y standing in for them in the melt. Differences between layers were then 0.32 V off (root mean square), where 0.25 was allowed and predicting no change gives 0.44. Against the blank, ten of the 11 shifts were too negative, and two of the three measured as positive weren't reproduced. The most negative shift was about twice the largest reported for it, and for the four new elements with negative measured shifts, differences were no better than predicting none. So the check supports a large change's direction, and not its size. Most measured doses are unknown, and two values are inferred from abstracts. The other elements, and the gap, thickness and energy, are unchecked.", "properties": {"threshold shift": {"bar": "missed, with differences between layers 0.32 V off, where 0.25 was allowed and predicting no change gives 0.44, and two of three measured positive shifts not reproduced", "least_change_taken_as_resolved": "0.75 V"}}}, "limits": "There is no silicon channel, gate metal or fixed charge, and the layer was put at the interface by hand. The potentials have no explicit long-range electrostatics. PET-MAD's energies favour large dipoles more than r²SCAN's do, so it probably exaggerates differences between layers. The slab's free faces can set its gap. The melt's height is fixed by an assumed volume for each oxide, which the added thickness mostly repeats.", "zero_of_the_shifts": "The blank only adds HfO₂ to HfO₂, which should shift nothing, yet its vacuum step lies 0.26 ± 0.05 V from that of the stack with no layer, for an unknown cause. So the zero of these shifts is unsure by about that much, and those from the blank were mostly more negative than the measured ones.", "cells": 126, "threshold_shift_V": {"mean": -0.518, "standard_error": 0.067}, "added_thickness_angstrom": {"mean": 3.265, "standard_error": 0.024}, "slab_gap_r2SCAN_plus_HSE06_opening_eV": {"mean": 3.04, "standard_error": 0.082}, "energy_per_cation_from_crystalline_oxide_eV": {"mean": -0.41, "standard_error": 0.028}, "single_cells_shifts_V": [0.53, -0.78, -0.87, -1.3, -1.24, -0.02, 0.25, -1.09, -1.05, -1.95, -0.71, -0.95, -0.42, 0.06, -0.64, 0.83, -0.79, -0.76, 0.35, -0.76, -1.4, -0.29, -2.07, -1.67, 0.74, -1.28, -0.68, -0.06, -0.51, -0.04, -1.85, -1.42, -0.12, 1.04, 0.12, -0.24, 0.87, -0.77, -0.39, 1.28, -0.63, -1.28, -1.95, 0.5, -0.08, 1.48, -0.31, -1.15, -0.94, 0.47, -1.8, -0.96, -0.11, -0.18, -1.29, -0.31, 0.64, 0.72, 0.25, -0.19, -0.67, -0.27, -0.8, -1.43, -0.48, -0.41, -0.65, -1.42, -1.54, -0.24, 0.86, -1.0, -0.39, -0.86, -0.39, -2.46, 0.19, -0.04, -1.23, -0.47, -0.93, -1.62, 0.25, -0.01, -0.53, -0.02, -0.54, -0.99, -1.15, -0.06, -0.34, 0.1, -0.85, 0.64, -2.03, -0.28, -0.2, -1.37, -1.4, -1.2, 0.14, 0.23, -0.43, 0.26, -0.28, -1.04, 0.03, 0.08, -1.57, -0.72, -0.97, 0.07, 0.31, -0.57, -0.07, -1.12, -0.45, -1.36, -0.63, -0.07, 0.3, -0.2, -0.86, -1.23, -0.53, -1.17], "report": "Means over 126 cells, each ± its standard error. Learned potentials melted, quenched and relaxed them, and r²SCAN relaxed their middles further.\nLeft out: 2 because the gap was under 0.2 eV.\nThreshold shift from the blank: −0.52 ± 0.07 V. Single cells scatter by 0.76 V, with quartiles of −1.05, −0.49 and −0.03 V.\nThat is a dipole of −0.19 ± 0.02 D for each added cation, counted positive where the hafnia's side is positive.\nFrom the stack with no layer, the shift would be −0.25 ± 0.07 V. The check against measurements didn't settle which zero is better.\nFormal ionic charges on the same atoms, with no electronic screening, would give −0.01 ± 0.35 V from the blank.\nIn 4 of the cells, HSE06 at fixed atoms moves the shift by −0.02 ± 0.01 V. That isn't included.\nNo measured shift was compared for Ac.\nNo measured shift was compared for Ce.\nAc: effective coordination number 5.8, with Ac–O bonds of 2.54 Å. Of its oxygens, 46% also bind Si and 55% Hf. Its depths have a standard deviation of 2.1 Å.\nCe: effective coordination number 4.7, with Ce–O bonds of 2.21 Å. Of its oxygens, 35% also bind Si and 55% Hf. Its depths have a standard deviation of 2.4 Å.\nAgainst the stack with no layer, Si–O–Si bridges change by −2.6 ± 0.2 a cell, and oxygens on just one Si by +5.3 ± 0.4. Against the blank, whose HfO₂ itself opens about two bridges, they change by −0.5 ± 0.2 and +1.1 ± 0.4.\nThickness added to the stack with no layer: +3.27 ± 0.02 Å. The melt was held 3.30 Å taller, by an assumed 45.4 Å³ for each added cation with its oxygen, so this thickness mostly repeats an input.\nGap of the whole slab: 3.04 ± 0.08 eV, against 5.09 in the blank. It is r²SCAN's mean of 1.45 eV, plus the 1.59 eV that HSE06 adds in 4 of the cells.\nIn r²SCAN the highest filled state lies 93% on O, with 25% in the two unmelted outer layers. In r²SCAN the lowest empty state lies 96% on Ce, with 0% in the two unmelted outer layers. A state's shares are as our DFT code divides it among the atoms, and another division would give other shares.\nEnergy to take in a cation from Ac₂O₃ (space group 164, relaxed in r²SCAN in VASP) and CeO₂ (space group 225, relaxed in r²SCAN in VASP): −0.41 ± 0.03 eV. It includes what the fast quench leaves in the glass.\nr²SCAN's root mean square force on the melted atoms was 0.38 eV/Å before it relaxed them. The largest force left in a cell has a median of 0.11 eV/Å, and is at most 3.16.", "run_times": ["melt and quench of 2 cells with the learned potential PET-MAD, 64 runs (165 atoms): 2,107 to 7,137 s each on 4 vCPUs (AMD EPYC, Intel Xeon).", "r²SCAN relaxation in our DFT code, 128 runs (165 atoms): 450 to 18,720 s each on 16 vCPUs (AMD EPYC, Intel Xeon).", "HSE06 single point in our DFT code, 4 runs (165 atoms): 809 to 3,202 s each on 16 vCPUs (AMD EPYC, Intel Xeon)."]}